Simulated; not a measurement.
{"formula": "Ba2AuSb", "space_group": "Fm-3m", "property": "electronic permittivity and Born charges", "method": {"name": "HSE06 perturbation theory, with the ions held, on the structure from r²SCAN+rVV10", "program": "dft", "known_error": "In our tests of HSE06 on 19 crystals without moments, the electronic permittivity was typically 2% from the measured one, and at worst 35% too low."}, "notes": ["The indices and the reflectance, at normal incidence, hold well below the gap and above the vibrations, and the polarisability is by Clausius and Mossotti's relation.", "The structure's stability wasn't tested in HSE06.", "The values leave out spin–orbit coupling.", "The remaining notes are on the crystal's structure and ground state.", "Without spin–orbit coupling, a narrow gap in r²SCAN+rVV10 of a compound of Sb, Te, Hg or Tl can be too wide as well as too narrow."], "caution": "Some of these results are doubtful; see the notes after them.", "values": {"electronic_permittivity": 15.0, "refractive_index": 3.88, "principal_refractive_indices": [3.879, 3.879, 3.879], "birefringence": 0.0, "reflectance_below_the_gap": 0.348, "electronic_polarisability_Å3_per_formula_unit": 27.1, "electronic_permittivity_tensor": [[15.0, 0, 0], [0, 15.0, 0], [0, 0, 15.0]], "born_charges_e": [{"site": "Ba", "mean": 2.73}, {"site": "Au", "mean": -1.0}, {"site": "Sb", "mean": -4.46}]}, "structure": {"cell": {"a": 8.199}, "sites": [["Ba", "8c", 0.25, 0.25, 0.25], ["Au", "4a", 0, 0, 0], ["Sb", "4b", 0.5, 0.5, 0.5]], "relaxed_in": "r²SCAN+rVV10", "starting_structure": "a calculated one from the Open Quantum Materials Database"}, "ground_state": {"method": "r²SCAN+rVV10", "program": "dft", "energy_above_hull_meV_per_atom": 13, "magnetic_order": "none"}, "notes_on_the_results": {"notes": ["Where the gap without exact exchange is narrow or closed, as it is here, HSE06's electronic permittivity can be far off."]}, "run_times": {"this_property": ["HSE06 single point (4 atoms, 4×4×4 k-mesh): 11 s on 16 vCPUs (AMD EPYC).", "HSE06 DFPT permittivity and Born charges with their ground state (4 atoms, 4×4×4 k-mesh, 10×10×10 k-mesh for the field's response in a reduced basis, 12×12×12 k-mesh for the sum of the electric susceptibility, 2×2×2 k-mesh for the exact exchange in that response): 3.2 min on 16 vCPUs (AMD EPYC).", "Together these used 54 vCPU-minutes."]}}